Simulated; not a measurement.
{"formula": "ZrAgZn17", "space_group": "R3m", "property": "orbital make-up of the electronic states", "method": {"name": "r²SCAN, with Löwdin's projections of the states", "program": "our DFT code", "known_error": "In our tests on 61 crystals, our DFT code and VASP agreed within 0.05 eV on a centre and 1 point on a share nine times in ten, but another choice of orbitals often changes a share by 10 to 60% of itself, and typically moves a centre by 0.1 eV, or by 0.3 for an early metal's d and 0.7 for a metal's p."}, "notes": ["Our DFT code projects the states on free atoms' orbitals, made orthogonal by Löwdin's method, and our own script averages over energy, so counts and shares are approximate.", "A shell's centre is the mean energy of the middle 80% of its filled states, over all its element's atoms, and its marks are the means around their 10% and 90% points. Its count includes its share of the bonds, so a formally empty shell has one too.", "In our tests against measurement (in arXiv:1505.05245 and arXiv:2007.11150), r²SCAN put the d states of Zn and Cd 1.6 to 3.2 eV too high.", "Energies are from the Fermi level, and states are counted down to −12 eV, or −17 for Zr 4d and Zn 3d. A shell may have gaps between its marks, so its centre is a mean and needn't be a level. Weight in a distant band can pull a mark far out, and the centre too.", "Densities of states are of both spins, and are converged to about 5%, except beside narrow peaks and in dips. Those at the Fermi level are averaged over about 0.1 eV, so beside a steep edge they take in its tail."], "caution": "Some of these results are doubtful; see the notes after them.", "values": {"filled_shells": {"Zr 4d": {"electrons_per_atom": 3.9, "centre_eV": -1.85, "lower_mark_eV": -6.0, "upper_mark_eV": -0.4}, "Ag 4d": {"electrons_per_atom": 9.9, "centre_eV": -5.13, "lower_mark_eV": -6.2, "upper_mark_eV": -4.2}, "Zn 3d": {"electrons_per_atom": 10.0, "centre_eV": -7.96, "lower_mark_eV": -8.7, "upper_mark_eV": -7.3}}, "states_at_the_fermi_level_per_eV_per_atom": 0.23, "mean_states_per_eV_per_atom_in_ranges_from_the_fermi_level": {"−1.5 to 0 eV": 0.28, "−0.3 to 0 eV": 0.2, "0 to 0.3 eV": 0.2, "0 to 1.5 eV": 0.24}, "shares_at_the_fermi_level_percent": {"Zr 4d": 23, "Zn 3d": 2, "Ag 4d": 1, "the rest": 74}, "states_at_the_fermi_level_per_eV_per_atom_of_its_element": {"Zr 4d": 0.99, "Ag 4d": 0.027, "Zn 3d": 0.006}}, "structure": {"cell": {"a": 8.677, "c": 13.098}, "sites": [["Zr", "3a", 0, 0, -0.0001], ["Ag", "3a", 0, 0, 0.2597], ["Zn", "3a", 0, 0, 0.5732], ["Zn", "3a", 0, 0, 0.7701], ["Zn", "9b", 0.1629, 0.8371, 0.1577], ["Zn", "9b", 0.1669, 0.8331, 0.8452], ["Zn", "9b", 0.1685, 0.8315, 0.5096], ["Zn", "18c", 0.0238, 0.3475, 0.3379]], "relaxed_in": "r²SCAN", "starting_structure": "a calculated one from the Alexandria database"}, "ground_state": {"method": "r²SCAN", "program": "our DFT code", "energy_above_hull_meV_per_atom": 26, "magnetic_order": "none"}, "notes_on_the_results": {"notes": ["Within 1.5 eV of the Fermi level the density of states, per eV and atom and averaged over about 0.1 eV, is highest (0.36) at the lower end of that range. Within 1.5 eV of the Fermi level it is lowest (0.16) at +0.30 eV.", "The rest of the states lies in shells that aren't named, such as most elements' outer s, or in no orbital, as between the atoms. At the Fermi level it is so large that the named shells are a poor description. Most metals' empty p shells aren't projected on, so their neighbours' counts and shares take in part of that weight."]}, "run_times": {"this_property": ["Our DFT code, r²SCAN single point with density of states (19 atoms, 6×6×6 k-mesh, 10×10×10 k-mesh for the density of states): 59 s on 16 vCPUs (AMD EPYC)."]}}